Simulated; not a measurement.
{"formula": "BaMgAu2Si2", "space_group": "P-3m1", "property": "relaxed structure and formation energy", "method": {"name": "r²SCAN", "program": "our DFT code", "known_error": "On alloys and other crystals with few anions or none in our tests, it missed measured formation enthalpies by 0.05 eV per atom and volumes by 1.5% on average. Its competing phases and elements may have used any of our builds. Put on one zero, their energies agreed within 0.13 meV per atom in nine of ten, but about one magnetic run in fifty ended in another state."}, "notes": ["A learned potential took the relaxation's first steps, and DFT finished it. No distortion of lower symmetry was looked for, except any that an order of spins or orbitals brings, so the crystal may be unstable against one.", "The values with spin–orbit coupling rest on a further run, with no atom moved. All the others leave it out. In our tests on six compounds, our DFT code and VASP differed by 0.01 eV per atom on average in the coupling's effect on the formation energy.", "The hull is built from a list of measured and predicted phases of these elements, in the same method. Most of those were relaxed by a learned potential and then loosely by DFT, which in a few left the potential's cell as it was.", "In our tests the cohesive energies of 22 transition metals missed by 0.4 eV per atom on average, and a compound carries its elements' errors in proportion.", "The states at the Fermi level are averaged over about 0.1 eV.", "The formation energy is relative to bcc Ba, hcp Mg, fcc Au and diamond Si.", "Our list of phases has no other structure of this formula, so none was compared."], "structure": {"cell": {"a": 4.362, "c": 7.873}, "sites": [["Ba", "1a", 0, 0, 0], ["Mg", "1b", 0, 0, 0.5], ["Au", "2d", "1/3", "2/3", 0.3285], ["Si", "2d", "1/3", "2/3", 0.7015]], "relaxed_in": "r²SCAN", "before_relaxation": {"source": "a calculated one from the Alexandria database", "space_group": "P-3m1", "cell": {"a": 4.379, "c": 7.989}, "sites": [["Ba", "1a", 0, 0, 0], ["Mg", "1b", 0, 0, 0.5], ["Au", "2d", "1/3", "2/3", 0.3273], ["Si", "2d", "1/3", "2/3", 0.7085]]}}, "values": {"formation_energy_eV_per_atom": -0.52, "energy_above_hull_meV_per_atom": 51, "cohesive_energy_eV_per_atom": 3.84, "band_gap_eV": 0.0, "states_at_fermi_level_per_eV_per_atom": 0.43, "unenhanced_sommerfeld_coefficient_mJ_per_K2_per_mol_of_atoms": 1.01, "density_g_per_cm3": 7.83, "volume_Å3_per_atom": 21.62, "magnetic_order": "none", "formation_energy_with_spin_orbit_eV_per_atom": -0.546, "band_gap_with_spin_orbit_eV": 0.0, "states_at_fermi_level_with_spin_orbit_per_eV_per_atom": 0.41, "dimensions_of_bonding": 3, "is_polar": false, "nearest_neighbours_Å": {"Au–Si": 2.53, "Mg–Au": 2.86, "Ba–Si": 3.44}, "neighbours": {"Ba": "6 Si at 3.44 Å and 6 Au at 3.61 Å", "Mg": "6 Au at 2.86 Å and 6 Si at 2.98 Å", "Au": "4 Si (3 at 2.53 and 1 at 2.94 Å), 3 Mg at 2.86 Å and 3 Ba at 3.61 Å", "Si": "4 Au (3 at 2.53 and 1 at 2.94 Å), 3 Mg at 2.98 Å and 3 Ba at 3.44 Å"}, "shortest_distances_of_other_pairs_Å": {"Au–Au": 3.69, "Ba–Mg": 3.94}, "lowest_mixture_of_other_formulas": [{"formula": "MgAu", "space_group": "Pm-3m", "share_of_atoms": 0.333, "formation_energy_eV_per_atom": -0.61, "structure_is_from": "the Materials Project"}, {"formula": "Ba2AuSi3", "space_group": "Fddd", "share_of_atoms": 0.324, "formation_energy_eV_per_atom": -0.658, "structure_is_by_analogy": true}, {"formula": "Ba4Au3Si20", "space_group": "Pm-3n", "share_of_atoms": 0.19, "formation_energy_eV_per_atom": -0.325, "structure_is_from": "the Materials Project"}, {"formula": "BaAu3Si", "space_group": "P4/nmm", "share_of_atoms": 0.153, "formation_energy_eV_per_atom": -0.612, "structure_is_from": "OQMD"}], "energy_above_that_mixture_meV_per_atom": 51}, "notes_on_the_results": {"notes": ["No lower state came from starting with parallel or opposed spins."]}, "run_times": {"relaxation_and_ground_state": ["The learned potential PET-MAD, first guess at the structure, which DFT may not use (6 atoms): 14 s on 4 vCPUs (Intel Xeon).", "Our DFT code, r²SCAN single point, 9 runs: from 8 s to 23 s (both of those: 6 atoms, 288 k-points, spin-polarised, light settings) on 4 vCPUs, summing to 2.1 min.", "Our DFT code, r²SCAN single point, 2 runs (12 atoms, 144 k-points, spin-polarised, light settings): 14 to 16 s each on 16 vCPUs (Intel Xeon).", "Our DFT code, r²SCAN relaxation (6 atoms, 375 k-points, 5 steps): 25 s on 4 vCPUs (Intel Xeon).", "Our DFT code, r²SCAN relaxation (6 atoms, 972 k-points, 5 steps): 6 s on 16 vCPUs (AMD EPYC).", "Our DFT code, r²SCAN single point with band energies (6 atoms, 405 k-points, bands at 202 k-points): 10 s on 4 vCPUs (AMD EPYC).", "Our DFT code, r²SCAN single point with density of states (6 atoms, 196 k-points, 1,568-point k-mesh for the density of states): 11 s on 4 vCPUs (Intel Xeon).", "Our DFT code, r²SCAN+SOC single point with density of states (6 atoms, 196 k-points, 1,568-point k-mesh for the density of states): 24 s on 16 vCPUs (Intel Xeon).", "Together these used 29 vCPU-minutes."]}}